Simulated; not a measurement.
{"formula": "CaCl2·6H2O", "space_group": "P321", "property": "phonon spectrum", "method": {"name": "harmonic phonons by finite displacements in r²SCAN+rVV10", "program": "The DFT code for the forces and phonopy 4.13 for the dynamical matrices, with our own scripts for the force constants, their interpolation and the sums", "known_error": "In our tests of r²SCAN on insulators without moments, the highest optical frequency at Γ, without any longitudinal shift, was typically 1.3% from the measured one (91 crystals) and the entropy at 298 K 1.2% (62), with nine in ten within about 6 and 4%, but one soft polar mode was 30% too low. Those tests had phonopy's usual interpolation, and not this one, which hasn't been tested against measurement. It's least sure for the softest sound waves, which it can make too stiff or too soft, and so for the displacements, above all in layers, chains or molecules."}, "notes": ["The force constants are from frozen waves at 4 distinct wavevectors, on a superlattice that is at least 7 Å across.", "The LO–TO splitting is from Born charges and ε∞ found by perturbation theory with r²SCAN.", "The optical frequencies at Γ are without the shift of the longitudinal modes.", "The sums over the modes are given whether or not the crystal survives to each temperature, and leave out anharmonicity and thermal expansion.", "An instability between the calculated wavevectors could be missed, as could a weak one to a uniform strain.", "The Debye temperature is that of a Debye spectrum with the same mean frequency, and can lie far from the usual one, which rests on the sound waves.", "The remaining notes are on the crystal's structure and ground state.", "The gap in r²SCAN+rVV10 is typically 20 to 30% too narrow, by our tests."], "caution": "Some of these results are doubtful; see the notes after them.", "values": {"has_imaginary_modes": false, "highest_frequency_cm-1": 3669, "optical_frequencies_at_gamma_cm-1": [93, 98, 111, 111, 124, 133, 133, 147, 147, 185, 185, 194, 213, 213, 229, 246, 246, 250, 267, 267, 271, 290, 319, 319, 411, 411, 427, 440, 440, 454, 462, 530, 530, 562, 577, 577, 705, 705, 710, 723, 723, 733, 1612, 1616, 1616, 1653, 1656, 1656, 3507, 3509, 3509, 3527, 3527, 3543, 3543, 3544, 3566, 3566, 3577, 3657], "highest_longitudinal_frequency_at_gamma_cm-1": 3669, "frequencies_at_zone_boundary_cm-1": {"M": [47, 54, 78, 81, 88, 102, 112, 134, 142, 147, 151, 158, 183, 183, 189, 206, 207, 229, 238, 243, 251, 261, 264, 273, 304, 320, 326, 406, 425, 427, 428, 444, 462, 463, 528, 530, 563, 581, 596, 696, 700, 713, 725, 734, 736, 1606, 1616, 1632, 1649, 1659, 1661, 3508, 3512, 3513, 3528, 3531, 3540, 3548, 3553, 3566, 3569, 3630, 3649], "A": [83, 83, 102, 103, 103, 116, 118, 118, 149, 150, 150, 164, 164, 174, 209, 217, 217, 230, 231, 233, 233, 273, 273, 285, 285, 292, 299, 412, 412, 414, 469, 469, 500, 517, 517, 519, 567, 567, 591, 718, 718, 748, 780, 786, 786, 1606, 1606, 1621, 1643, 1658, 1658, 3506, 3506, 3519, 3519, 3519, 3520, 3542, 3542, 3567, 3567, 3606, 3621], "L": [86, 90, 93, 97, 103, 109, 117, 128, 147, 147, 153, 167, 170, 172, 199, 216, 220, 227, 235, 236, 241, 265, 266, 286, 286, 292, 302, 366, 416, 444, 474, 497, 507, 516, 518, 518, 531, 566, 585, 717, 724, 741, 757, 794, 798, 1608, 1610, 1624, 1650, 1651, 1655, 3504, 3505, 3513, 3519, 3526, 3530, 3542, 3543, 3554, 3567, 3612, 3617]}, "dispersion_cm-1": {"(ζ, 0, 0)": {"ζ = 0": [0, 0, 0, 93, 98, 111, 113, 124, 133, 139, 147, 167, 185, 187, 194, 213, 226, 229, 246, 250, 250, 267, 269, 271, 290, 319, 321, 411, 420, 427, 440, 443, 454, 462, 529, 530, 562, 577, 597, 705, 710, 714, 723, 728, 733, 1612, 1616, 1624, 1653, 1656, 1656, 3507, 3509, 3510, 3527, 3535, 3543, 3544, 3556, 3566, 3577, 3618, 3657], "ζ = 1/4*": [30, 34, 62, 87, 96, 100, 108, 132, 138, 141, 152, 165, 183, 186, 193, 210, 215, 229, 241, 246, 252, 263, 266, 272, 297, 321, 323, 408, 422, 427, 435, 443, 459, 462, 529, 530, 563, 578, 597, 702, 702, 714, 724, 731, 734, 1608, 1615, 1628, 1652, 1657, 1658, 3508, 3511, 3511, 3526, 3534, 3541, 3547, 3554, 3566, 3573, 3623, 3654], "ζ = 1/2": [47, 54, 78, 81, 88, 102, 112, 134, 142, 147, 151, 158, 183, 183, 189, 206, 207, 229, 238, 243, 251, 261, 264, 273, 304, 320, 326, 406, 425, 427, 428, 444, 462, 463, 528, 530, 563, 581, 596, 696, 700, 713, 725, 734, 736, 1606, 1616, 1632, 1649, 1659, 1661, 3508, 3512, 3513, 3528, 3531, 3540, 3548, 3553, 3566, 3569, 3630, 3649]}, "(ζ, ζ, 0)": {"ζ = 0": [0, 0, 0, 93, 98, 111, 113, 124, 133, 139, 147, 167, 185, 187, 194, 213, 226, 229, 246, 250, 250, 267, 269, 271, 290, 319, 321, 411, 420, 427, 440, 443, 454, 462, 529, 530, 562, 577, 597, 705, 710, 714, 723, 728, 733, 1612, 1616, 1624, 1653, 1656, 1656, 3507, 3509, 3510, 3527, 3535, 3543, 3544, 3556, 3566, 3577, 3618, 3657], "ζ = 1/3*": [59, 74, 74, 82, 83, 83, 128, 128, 142, 151, 151, 151, 183, 183, 189, 206, 206, 229, 239, 239, 251, 263, 263, 271, 306, 325, 325, 407, 425, 425, 427, 446, 462, 462, 529, 529, 562, 588, 588, 694, 705, 705, 730, 734, 734, 1610, 1610, 1635, 1652, 1652, 1664, 3510, 3510, 3513, 3529, 3529, 3542, 3550, 3550, 3566, 3569, 3639, 3639], "ζ = 1/2": [47, 54, 78, 81, 88, 102, 112, 134, 142, 147, 151, 158, 183, 183, 189, 206, 207, 229, 238, 243, 251, 261, 264, 273, 304, 320, 326, 406, 425, 427, 428, 444, 462, 463, 528, 530, 563, 581, 596, 696, 700, 713, 725, 734, 736, 1606, 1616, 1632, 1649, 1659, 1661, 3508, 3512, 3513, 3528, 3531, 3540, 3548, 3553, 3566, 3569, 3630, 3649]}, "(0, 0, ζ)": {"ζ = 0": [0, 0, 0, 98, 98, 111, 111, 133, 133, 147, 147, 152, 185, 185, 198, 213, 213, 231, 246, 246, 250, 267, 267, 279, 290, 319, 319, 411, 411, 428, 440, 440, 462, 529, 529, 547, 577, 577, 643, 705, 705, 710, 723, 723, 767, 1612, 1616, 1616, 1653, 1656, 1656, 3507, 3509, 3509, 3527, 3527, 3543, 3543, 3554, 3566, 3566, 3577, 3669], "ζ = 1/4*": [57, 64, 89, 104, 104, 109, 116, 127, 127, 140, 153, 167, 172, 186, 204, 206, 213, 219, 246, 247, 262, 262, 268, 281, 290, 294, 306, 406, 421, 422, 448, 450, 468, 538, 544, 551, 558, 570, 613, 687, 713, 727, 753, 772, 776, 1608, 1614, 1616, 1648, 1653, 1660, 3506, 3509, 3509, 3522, 3523, 3540, 3541, 3543, 3566, 3566, 3587, 3648], "ζ = 1/2": [83, 83, 102, 103, 103, 116, 118, 118, 149, 150, 150, 164, 164, 174, 209, 217, 217, 230, 231, 233, 233, 273, 273, 285, 285, 292, 299, 412, 412, 414, 469, 469, 500, 517, 517, 519, 567, 567, 591, 718, 718, 748, 780, 786, 786, 1606, 1606, 1621, 1643, 1658, 1658, 3506, 3506, 3519, 3519, 3519, 3520, 3542, 3542, 3567, 3567, 3606, 3621]}}, "density_of_states": {"bin_width_cm-1": 200, "percent_of_modes": [23, 21, 18, 10, 0, 0, 0, 0, 10, 0, 0, 0, 0, 0, 0, 0, 0, 16, 3]}, "mean_frequency_cm-1": 1075, "mean_frequency_by_element_cm-1": {"Ca": 200, "O": 383, "H": 1652, "Cl": 132}, "debye_temperature_of_the_mean_frequency_K": 2063, "widest_gap_cm-1": 1840, "branch_groups": [{"branches": 27, "range_cm-1": [0, 326], "kinetic_energy_percent": {"O": 59, "Cl": 22, "Ca": 11}}, {"branches": 12, "range_cm-1": [363, 643], "kinetic_energy_percent": {"H": 92}}, {"branches": 6, "range_cm-1": [684, 798], "kinetic_energy_percent": {"H": 96}}, {"branches": 3, "range_cm-1": [1605, 1635], "kinetic_energy_percent": {"H": 93}}, {"branches": 3, "range_cm-1": [1643, 1664], "kinetic_energy_percent": {"H": 93}}, {"branches": 12, "range_cm-1": [3504, 3669], "kinetic_energy_percent": {"H": 94}}], "zero_point_energy_meV_per_atom": 200.0, "vibrational_free_energy_meV_per_atom": {"50 K": 200, "100 K": 198, "200 K": 191, "298 K": 178, "600 K": 111, "1000 K": -18}, "vibrational_entropy_J_per_K_mol_atoms": {"50 K": 1.1, "100 K": 4.1, "200 K": 10.2, "298 K": 15.3, "600 K": 26.3, "1000 K": 35.7}, "isochoric_heat_capacity_J_per_K_mol_atoms": {"50 K": 2.5, "100 K": 6.4, "200 K": 11.3, "298 K": 13.9, "600 K": 17.4, "1000 K": 19.6}, "isochoric_specific_heat_at_298_K_J_per_g_K": 1.33, "mean_on_site_force_constant_N_per_m": {"Ca": 121, "O": 568, "H": 269, "Cl": 46}, "rms_displacement_along_one_axis_at_298_K_Å": {"Ca": 0.114, "O": 0.142, "H": 0.2, "Cl": 0.143}, "rms_displacement_along_one_axis_at_0_K_Å": {"Ca": 0.053, "O": 0.075, "H": 0.152, "Cl": 0.066}, "rms_displacement_by_axis_at_298_K_Å": {"Ca": {"c": 0.104, "perpendicular to c": 0.118}, "O": {"c": 0.156, "perpendicular to c": 0.134}, "H": {"c": 0.222, "perpendicular to c": 0.189}, "Cl": {"c": 0.152, "perpendicular to c": 0.137}}}, "measured": ["Measured: heat capacity 319 J/(mol K) for CaCl2(H2O)6, or 15.2 J/(K·mol of atoms).", "Measured: heat capacity 319.8 J/(mol K) for CaCl2(H2O)6.", "Measured: heat capacity 307 J/(mol K) for CaCl2(H2O)6 (298 K).", "Measured: standard entropy 285 J/(mol K) for CaCl2(H2O)6 (298.15 K).", "Measured: standard entropy 13.6 J/(K·mol of atoms) (trigonal)."], "structure": {"cell": {"a": 7.796, "c": 3.835}, "sites": [["Ca", "1a", 0, 0, 0], ["O", "3e", 0.3126, 0, 0], ["O", "3f", 0.7867, 0, 0.5], ["H", "6g", 0.0997, 0.4374, 0.8975], ["H", "6g", 0.1137, 0.7674, 0.4731], ["Cl", "2d", "1/3", "2/3", 0.5659]], "relaxed_in": "r²SCAN+rVV10", "starting_structure": "a measured one from the Crystallography Open Database"}, "ground_state": {"method": "r²SCAN+rVV10", "program": "dft", "energy_above_hull_meV_per_atom": 0, "magnetic_order": "none"}, "notes_on_the_results": {"notes": ["For the interpolation, each force constant, apart from the dipoles' part, which is summed by Ewald's method, is shared among its pair's periodic images, with weights that fall as the seventh power of their distance, and the shares are then adjusted to meet Born and Huang's conditions of rotational invariance and zero stress. That leaves the modes at the superlattice's own wavevectors as they were calculated.", "The zone's boundary is listed only where a wave doubles the cell. The softest mode there has 44% of its kinetic energy on O, 26% on Ca and 25% on Cl, and moves the atoms mostly perpendicular to c.", "The displacements are rough, since they rest on long waves that slide layers, chains or molecules past one another.", "The dispersion's lines are in the reciprocal axes of the conventional cell, and run from Γ up to the wave that doubles the primitive cell. A point with * is interpolated, which is least sure for the lowest branches, and can make a real mode imaginary, or an imaginary one real. At ζ = 0 the longitudinal modes have their shift for that direction. On a superlattice under 10 Å across, a low mode with * can be off by half or more, as one was in our test of HfVGe."]}, "run_times": {"this_property": ["r²SCAN+rVV10 single point (21 atoms, 72 k-points): 12 s on 4 vCPUs (AMD EPYC).", "r²SCAN+rVV10 single point, 100 runs: from 6 s (21 atoms, 72 k-points) to 13 s (42 atoms, 36 k-points) on 16 vCPUs (AMD EPYC), summing to 17 min.", "r²SCAN DFPT permittivity and Born charges with their ground state (21 atoms, 45 k-points, further k-points of its own for the field's response): 8 s on 16 vCPUs (AMD EPYC).", "phonopy, phonon spectrum and thermal properties from given force constants (21 atoms): 17 s on 4 vCPUs (Intel Xeon).", "phonopy, phonon spectrum and thermal properties from given force constants (21 atoms): 40 s on 1 vCPU (Intel Xeon).", "phonopy, phonon density of states from given force constants (21 atoms): 17 s on 1 vCPU (Intel Xeon).", "phonopy, phonon dispersion from given force constants (21 atoms): 1 s on 1 vCPU (Intel Xeon).", "Together these used 4.5 vCPU-hours."]}}